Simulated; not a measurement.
{"formula": "K5Na3Br8", "space_group": "R-3m", "property": "effective masses", "method": {"name": "r²SCAN+rVV10 without spin–orbit coupling or phonons, as the bare bands' conductivity masses, averaged over each edge's carriers at 300 K", "program": "The DFT code and BoltzTraP2 26.3.1", "known_error": "We have no test on bands as narrow as its holes', whose masses depend strongly on the functional, and whose real carriers often hop as small polarons, while in our tests the electrons' masses of 12 semiconductors were 8% off HSE06's."}, "notes": ["A carrier's mass is the harmonic mean over directions.", "The distance to the next band is the least at one k-point, among the states within 0.1 eV of the edge.", "Spin–orbit coupling splits a degenerate valence top, and can make the holes' density-of-states mass lighter.", "The remaining notes are on the crystal's structure and ground state.", "The gap of a halide in r²SCAN+rVV10 is typically 25 to 35% too narrow, by our tests."], "structure": {"cell": {"a": 8.903, "c": 21.964}, "sites": [["K", "3a", 0, 0, 0], ["K", "3b", 0, 0, 0.5], ["K", "9d", 0.5, 0, 0.5], ["Na", "9e", 0.5, 0, 0], ["Br", "6c", 0, 0, 0.2583], ["Br", "18h", 0.1605, 0.8395, 0.5895]], "relaxed_in": "r²SCAN+rVV10", "starting_structure": "a calculated one from the Alexandria database"}, "values": {"electron_mass_mₑ": 0.37, "electron_density_of_states_mass_mₑ": 0.37, "effective_density_of_conduction_states_at_300_K_per_cm3": 5.5e+18, "conduction_bottom_at": "Γ", "distance_to_the_next_conduction_band_eV": 1.36, "hole_mass_mₑ": 3.0, "hole_masses_by_direction_mₑ": {"in the ab plane": 3.0, "along c": 3.0}, "hole_density_of_states_mass_mₑ": 5.2, "effective_density_of_valence_states_at_300_K_per_cm3": 3e+20, "valence_top_at": "Γ", "distance_to_the_next_valence_band_eV": 0.0}, "ground_state": {"method": "r²SCAN+rVV10", "program": "dft", "energy_above_hull_meV_per_atom": 18, "magnetic_order": "none"}, "notes_on_the_results": {"notes": ["Three bands meet at the valence top, to within 5 meV."]}, "run_times": {"this_property": ["r²SCAN+rVV10 single point with band energies, 6 runs (16 atoms, 3×3×3 k-mesh): from 7 s (bands at 19 k-points) to 30 s (bands at 116 k-points) on 16 vCPUs, summing to 1.7 min.", "BoltzTraP2, band interpolation and Boltzmann transport (16 atoms, 15 bands, 301 irreducible k-points): 10 s on 4 vCPUs (Intel Xeon).", "Together these used 28 vCPU-minutes."]}}